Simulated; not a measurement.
{"formula": "K4TlI5", "space_group": "I4/m", "property": "spin–orbit splittings at the band edges", "method": {"name": "r²SCAN with spin–orbit coupling", "program": "dft", "known_error": "In our tests on 11 semiconductors with no atom heavier than tellurium, r²SCAN's split-off energies were typically 5% under the measured ones (in Carrier and Wei, arXiv:cond-mat/0403409), while its gaps are usually too narrow, and its spin splittings have had only one test against measurement (Sakano et al., arXiv:1205.3005)."}, "notes": ["The bands, and so the gap, were made self-consistent with spin–orbit coupling, with no atom moved.", "The crystal has an inversion, which with time reversal keeps every level twofold, so no band's spins are split.", "Coordinates of k are in the reciprocal axes of the conventional cell.", "The remaining notes are on the crystal's structure and ground state.", "Without spin–orbit coupling, the gap in r²SCAN+rVV10 of a halide of Tl or Pb is typically about 10% too narrow.", "With spin–orbit coupling a gap in r²SCAN+rVV10 is usually too narrow, so it needn't be nearer the real one than the gap without."], "structure": {"cell": {"a": 11.066, "c": 6.992}, "sites": [["K", "8h", 0.2006, 0.3991, 0], ["Tl", "2a", 0, 0, 0], ["I", "2b", 0, 0, 0.5], ["I", "8h", 0.0998, 0.6994, 0]], "relaxed_in": "r²SCAN+rVV10", "starting_structure": "a calculated one, made by putting other elements into a structure from the Materials Project or the Crystallography Open Database and relaxing it with the learned potential PET-OMat"}, "values": {"r²SCAN_gap_without_the_coupling_eV": 3.77, "r²SCAN_gap_with_the_coupling_eV": 3.26, "valence_top_at": "zone-boundary point k = (0.5, 0.5, 0.5)", "conduction_bottom_at": "zone-boundary point k = (0.5, 0.5, 0.5)", "valence_spin_splitting_meV": 0, "valence_spin_splitting_coefficient_α_eV_Å": 0, "conduction_spin_splitting_meV": 0, "conduction_spin_splitting_coefficient_α_eV_Å": 0}, "ground_state": {"method": "r²SCAN+rVV10", "program": "dft", "energy_above_hull_meV_per_atom": 4, "magnetic_order": "none"}, "notes_on_the_results": {"notes": ["Without the coupling, the conduction edge at the zone-boundary point k = (0.5, 0, 0.5) has three levels within 667 meV. With it, the second pair of levels there lies 948 meV higher than the first, and the third 1.22 eV higher. The closest fit to one threefold level has a split-off energy of 937 meV. That doesn't count as a value, since levels so far apart may be unrelated, and fit by chance.", "Without the coupling, the valence edge isn't a threefold level that lies clear of the other bands, so it gets no split-off energy."]}, "run_times": {"this_property": ["r²SCAN single point, 2 runs (10 atoms): 4 s (24 k-points) and 6 s (96 k-points) on 4 vCPUs (AMD EPYC).", "r²SCAN single point with band energies, 3 runs (10 atoms, 24 k-points): from 6 s (bands at 15 k-points) to 10 s (bands at 43 k-points) on 4 vCPUs (AMD EPYC), summing to 24 s.", "r²SCAN+SOC single point with band energies (10 atoms, 24 k-points, with a search for the band edges over many further k-points): 29 s on 16 vCPUs (Intel Xeon).", "Together these used 10 vCPU-minutes."]}}